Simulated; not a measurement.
{"formula": "CaZn2Ge2", "space_group": "I4/mmm", "property": "surface energy and work function", "of": {"face": "(1 0 1)", "terminations": ["Ca, with Zn at 0.99 Å beneath it as cut", "Zn, with Ge at 0.52 Å beneath it as cut"]}, "method": {"name": "r²SCAN on a slab", "program": "dft", "known_error": "In our r²SCAN tests, work functions were 0.2 eV too low on average and up to 0.7 (37 faces of 16 crystals), and five elements' mean surface energies within 21% of measurement; compounds' are untested."}, "notes": ["The surface stress is rough: in our test on one face of a metal, it went from 0.8 to 1.9 N/m with the mesh and the thickness.", "The cut breaks 16.5 Ca–Ge (3.26 Å), 16.5 Ca–Zn (3.39 Å) and 8.2 Zn–Ge (2.55 Å) bonds per nm², besides 8.2 Zn–Zn (3.01 Å) contacts, for the two new faces together.", "The slab's two sides differ, so its energy and stress are their means, and any pair of numbers is in the order of the terminations.", "The slab is bare and stoichiometric. A learned potential (PET-OMat) chose its cut and starting positions, from which r²SCAN relaxed it, with its middle held. A reconstruction may have been missed, and no other thickness was tried.", "The remaining notes are on the crystal's structure and ground state.", "A real form can lie above another if it is made at high pressure or temperature. DFT can also misrank two forms, as r²SCAN puts rutile above anatase, and hcp Co above bcc."], "caution": "Some of these results are doubtful; see the notes after them.", "structure": {"cell": {"a": 4.259, "c": 10.576}, "sites": [["Ca", "2a", 0, 0, 0], ["Zn", "4d", 0, 0.5, 0.25], ["Ge", "4e", 0, 0, 0.3827]], "relaxed_in": "r²SCAN", "starting_structure": "a measured one from the Crystallography Open Database", "slab": {"atoms": 20, "thickness_A": 15.8, "surface_cell": {"a": 4.26, "b": 6.09, "gamma": 110.5}}}, "values": {"mean_surface_energy_J_per_m2": 0.82, "work_function_eV": [2.66, 4.54], "mean_tensile_surface_stress_averaged_over_directions_N_per_m": 1.3, "outer_atoms_move_out_from_slab_middle_A": [{"Ca": -0.34}, {"Zn": -0.28}]}, "ground_state": {"method": "r²SCAN", "program": "dft", "energy_above_hull_meV_per_atom": 23, "magnetic_order": "none"}, "notes_on_the_results": {"notes": ["Relaxed in a learned potential, the crystal itself gains a little by distorting, which may have lowered this surface energy by up to 0.05 J/m².", "Another cut of this face gives 0.79 J/m².", "The remaining notes are on the crystal's structure and ground state.", "Another structure of this formula, one from Alexandria in space group P4/nmm, lies 6 meV per atom below the crystal."]}, "run_times": {"this_property": ["The learned potential PET-OMat, first guess at the structure, which DFT may not use (5 atoms): 7 s on 4 vCPUs (Intel Xeon).", "The learned potential PET-OMat, screening and relaxations of candidate slabs, 4 runs (at most 112 atoms): from 44 s (1 face) to 3.1 min (12 faces) on 16 vCPUs (Intel Xeon), summing to 5.5 min.", "r²SCAN relaxation in a fixed cell, 4 runs (cell with vacuum): from 33 s (30 atoms, 45 k-points, 4 steps) to 70 s (40 atoms, 36 k-points, 5 steps) on 16 vCPUs (AMD EPYC), summing to 3.4 min.", "r²SCAN single point, 6 runs: from 23 s (10 atoms, 1,183 k-points) to 60 s (20 atoms, 169 k-points, cell with vacuum) on 16 vCPUs (AMD EPYC), summing to 4.0 min.", "r²SCAN single point, 2 runs (5 atoms): 53 s (2,873 k-points) and 71 s (2,025 k-points) on 4 vCPUs (AMD EPYC).", "Together these used 3.6 vCPU-hours.", "These runs were for 4 cuts of its faces together."]}}